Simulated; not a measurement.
{"formula": "MgRu6As4", "space_group": "P-6m2", "property": "electric field gradients and quadrupole couplings", "method": {"name": "r²SCAN", "program": "dft", "known_error": "In our tests on 74 crystals, 83 quadrupole couplings of various elements lay typically 10% from the measured ones, and within 25% four times in five, though small ones can be far off."}, "notes": ["The gradients are for atoms at rest. Vzz is the tensor's principal value of largest size. A coupling is the size of eQVzz/h, for the isotope's tabulated quadrupole moment Q (Stone, IAEA, INDC(NDS)-0833, 2021). A site's number counts its element's sites in the structure's order."], "caution": "Some of these results are doubtful; see the notes after them.", "values": {"sites": {"Mg": {"Vzz_1e21_V_per_m2": -0.08, "asymmetry": 0.0, "isotope": "25Mg", "quadrupole_coupling_size_MHz": 0.37, "highest_NQR_line_MHz": 0.111}, "Ru1": {"Vzz_1e21_V_per_m2": -5.64, "asymmetry": 0.22, "isotope": "101Ru", "quadrupole_coupling_size_MHz": 62.7, "highest_NQR_line_MHz": 18.6}, "Ru2": {"Vzz_1e21_V_per_m2": -5.3, "asymmetry": 0.07, "isotope": "101Ru", "quadrupole_coupling_size_MHz": 58.9, "highest_NQR_line_MHz": 17.7}, "As1": {"Vzz_1e21_V_per_m2": -0.25, "asymmetry": 0.0, "Vzz_axis": "along c", "isotope": "75As", "quadrupole_coupling_size_MHz": 1.85, "highest_NQR_line_MHz": 0.925}, "As2": {"Vzz_1e21_V_per_m2": -7.4, "asymmetry": 0.49, "Vzz_axis": "at right angles to c", "isotope": "75As", "quadrupole_coupling_size_MHz": 55.6, "highest_NQR_line_MHz": 28.9}}}, "structure": {"cell": {"a": 7.212, "c": 3.665}, "sites": [["Mg", "1a", 0, 0, 0], ["Ru", "3j", 0.5382, 0.4618, 0], ["Ru", "3k", 0.1972, 0.8028, 0.5], ["As", "1c", "1/3", "2/3", 0], ["As", "3k", 0.8146, 0.1854, 0.5]], "relaxed_in": "r²SCAN", "starting_structure": "a calculated one from the Alexandria database"}, "ground_state": {"method": "r²SCAN", "program": "dft", "energy_above_hull_meV_per_atom": 63, "magnetic_order": "none"}, "notes_on_the_results": {"notes": ["By Löwdin's projections, As1's p orbital along the axis of Vzz holds 1.12 electrons, and the two across it 1.17 each on average; As2's p orbital along the axis of Vzz holds 1.20 electrons, and the two across it 1.19 each on average. These counts move charge from anions to cations, so they compare only between sites with like neighbours, and to about 0.03 electron. In our tests an imbalance of under 0.2 electron followed the gradient poorly.", "At Mg, Ru1 and Ru2, a coarser mesh of k-points may change the gradient by up to a quarter, or by 0.04 × 10²¹ V/m² where it is small."]}, "run_times": {"this_property": ["r²SCAN single point with electric field gradients, 2 runs (11 atoms): 47 s (686 k-points) and 69 s (1,377 k-points) on 4 vCPUs (Intel Xeon).", "r²SCAN single point (11 atoms, 686 k-points): 61 s on 4 vCPUs (Intel Xeon).", "Together these used 12 vCPU-minutes."]}}